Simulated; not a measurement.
{"formula": "BeSiAsP", "space_group": "I2_12_12_1", "property": "point defect", "of": {"defect": "P vacancy"}, "method": {"name": "r²SCAN supercell at one k-point, searched from several starting structures in PBEsol, corrected for its size, and set against HSE06's band edges", "program": "VASP 6.6.1, with our DFT code for the band edges and the permittivity, and pydefect 0.10.1 for the correction", "known_error": "Seven anion vacancies' levels were 0.6 eV from measured ones on average; formation energies were 0.5 eV off for Schottky and Frenkel pairs, nearly all in halides, and a like calculation of neutral oxygen vacancies was 0.8 eV off."}, "notes": ["Charges from +3 to −1 were calculated, in a supercell of 48 atoms whose images lie 9.8 Å apart. There, at one mean-value k-point, away from Γ, VASP relaxed twelve defect structures with PBEsol, and then, with r²SCAN, the best at each charge that the defect held. A relaxation stops, often at its first step in the second functional, once it is predicted to gain under 4 meV more in the first or 8 meV in the second, and that gain is counted. One that runs out of steps may have up to 50 meV left. The size correction (after Kumagai and Oba) uses a static permittivity of 10.1 to 10.5 by axis.", "The remaining notes are on the crystal's structure and ground state.", "The gap in r²SCAN is typically 20 to 30% too narrow, by our tests."], "caution": "Some of these results are doubtful; see the notes after them.", "values": {"host_band_gap_eV": 1.53, "stable_charges": [1, 0, -1], "transition_levels": [{"charges": "+1/0", "above_valence_band_eV": 0.86, "below_conduction_band_eV": 0.67}, {"charges": "0/-1", "above_valence_band_eV": 1.44, "below_conduction_band_eV": 0.09}], "formation_energy_with_fermi_level_at_valence_band_top_eV": {"+1": 1.78, "0": 2.63, "-1": 4.07}, "formation_energy_with_fermi_level_in_mid_gap_eV": 2.54, "growth_for_these_energies": {"favours_the_defect": "most", "chemical_potentials_from_elements_at_0_K_eV": {"P": -0.91}, "in_equilibrium_with": ["the phases into which the crystal would decompose, in its place", "elemental Be", "elemental Si", "solid BeSiP₂ from the Materials Project"]}, "opposite_growth": {"chemical_potentials_from_elements_at_0_K_eV": {"P": -0.31}, "in_equilibrium_with": ["the phases into which the crystal would decompose, in its place", "elemental As", "solid BeSiAs₂ from the Materials Project", "solid BeSiP₂ from the Materials Project"], "adds_to_formation_energy_eV": 0.59}, "unpaired_electrons": {"+1": 0, "0": 1, "-1": 0}, "capture_of_a_carrier": {"charge_before": 0, "captures": "hole", "zero_phonon_line_eV": 0.86, "relaxation_energy_eV": 0.21, "mean_phonon_energy_meV": 31, "huang_rhys_factor": 6.8, "classical_barrier_to_nonradiative_capture_eV": 0.49, "emission_peak_if_radiative_eV": 0.65, "emission_width_at_300_K_eV": 0.26}}, "structure": {"cell": {"a": 5.221, "b": 5.233, "c": 10.416}, "sites": [["Be", "4c", 0, 0.25, 0.119], ["Si", "4c", 0, 0.25, 0.6213], ["As", "4a", 0.7692, 0, 0.25], ["P", "4b", 0.25, 0.0107, 0]], "relaxed_in": "r²SCAN", "starting_structure": "a calculated one from the Open Quantum Materials Database"}, "ground_state": {"method": "r²SCAN", "program": "our DFT code", "energy_above_hull_meV_per_atom": 8, "magnetic_order": "none"}, "notes_on_the_results": {"notes": ["Aligned by the mean electrostatic potential, HSE06's valence-band top lies 0.27 eV below r²SCAN's, and its conduction-band bottom 0.09 eV above r²SCAN's, whose gap is 1.17 eV with the supercell's settings. Unless it is said below, a deep level stays put while those edges move, so its depth changes by that edge's shift.", "At a charge of +1, its 2 nearest Be (at first 2.19 Å away) move about 0.4 Å outwards, and its 2 nearest Si (at first 2.27 Å away) move about 0.2 Å inwards. At a charge of 0, with one unpaired electron and 54% of the atoms' spin on two Si, its 2 nearest Be (at first 2.19 Å away) move about 0.3 Å outwards, and its 2 nearest Si (at first 2.27 Å away) move about 0.2 Å inwards. At a charge of −1, its 2 nearest Be (at first 2.19 Å away) move about 0.05 Å inwards, and its 2 nearest Si (at first 2.27 Å away) move about 0.3 Å inwards.", "These energies put the crystal 8 meV per atom above its competing phases of other formulas, which is within the functional's error, so it is taken as level with them, which narrows the chemical potentials' range or fixes them.", "At a charge of 0 the defect can capture a hole from the valence-band top, which frees 0.86 eV. The atoms then move, by 2.9 amu^½ Å in mass-weighted distance, and give 0.21 eV to phonons, so the emission peaks at 0.65 eV. Of that relaxation, 0.03 eV is the correction for the cell's size, mostly for the ions' polarisation beyond it. The motion and its forces are only those within the cell. By the forces that set off that motion, the phonons' mean energy is 31 meV, and so the Huang–Rhys factor is 6.8. That makes the band 0.19 eV wide at half its height in the cold, and 0.26 eV at 300 K. The two states' parabolas cross 0.49 eV up, which is the classical barrier to capture without light. Any error in HSE06's gap passes into these energies. Stiff modes rule the phonons' mean energy, so the Huang–Rhys factor is a lower bound. In our tests in GaN, this method's emission peaks were 0.15 to 0.9 eV too low.", "The level (0/−1) lies so near the conduction-band bottom that the charge −1 may not be stable.", "Another form of this crystal is 5 meV per atom lower, so this one may be unstable to a distortion that this supercell can't hold."]}, "run_times": {"this_property": ["Our DFT code, r²SCAN single point (8 atoms, 72 k-points): 6 s on 4 vCPUs (AMD EPYC).", "Our DFT code, HSE06 single point with band energies, 2 runs (8 atoms, 5×5×5 k-mesh): 47 s (bands at 2 k-points) and 49 s (bands at 1 k-point) on 16 vCPUs (AMD EPYC).", "Our DFT code, r²SCAN single point with band energies (8 atoms, 128 k-points, bands at 4 k-points): 9 s on 4 vCPUs (AMD EPYC).", "Our DFT code, r²SCAN DFPT Γ-point phonons, permittivity and Born charges with their ground state (8 atoms, 144 k-points, 9×9×9 k-mesh for the density and further k-points of its own for the field's response): 36 s on 16 vCPUs (AMD EPYC).", "pydefect, finite-size charge corrections, 13 runs: 2 s each on 4 vCPUs (AMD EPYC), summing to 26 s.", "Its runs, timed or not, include those on the perfect crystal, and any on an element, but not those behind its hull of competing phases."]}}